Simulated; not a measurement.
{"formula": "As", "space_group": "Im-3m", "property": "relaxed structure and formation energy", "method": {"name": "r²SCAN", "program": "dft", "known_error": "On elements in our tests, it missed measured volumes by 1.5% on average. Its competing phases and elements may have used any of our builds. Put on one zero, their energies agreed within 0.13 meV per atom in nine of ten, but about one magnetic run in fifty ended in another state."}, "notes": ["A learned potential took the relaxation's first steps, and DFT finished it. No distortion of lower symmetry was looked for, except any that an order of spins or orbitals brings, so the crystal may be unstable against one.", "The hull is built from a list of measured and predicted phases of these elements, in the same method. Most of those were relaxed by a learned potential and then loosely by DFT, which in a few left the potential's cell as it was.", "The states at the Fermi level are averaged over about 0.1 eV."], "values": {"formation_energy_eV_per_atom": 0.621, "energy_above_hull_meV_per_atom": 623, "cohesive_energy_eV_per_atom": 2.25, "band_gap_eV": 0.0, "states_at_fermi_level_per_eV_per_atom": 0.52, "unenhanced_sommerfeld_coefficient_mJ_per_K2_per_mol_of_atoms": 1.21, "density_g_per_cm3": 6.62, "volume_Å3_per_atom": 18.79, "magnetic_order": "none", "dimensions_of_bonding": 3, "is_polar": false, "nearest_neighbours_Å": {"As–As": 2.9}, "neighbours": {"As": "8 As at 2.90 Å"}}, "measured": ["Measured on As (R-3m): Sommerfeld coefficient 0.19 mJ/(K²·mol of atoms) (low-temperature calorimetry).", "Measured on As (amorphous): band gap 1.18 eV (300 K).", "Measured on As (grey amorphous): band gap 1.2 eV (300 K).", "Measured on As (R-3m): cohesive energy 3 eV per atom (sublimation energy).", "Measured on As (R-3m): cohesive energy 290 kJ/mol (standard atomisation enthalpy).", "Measured on As (grey metallic (rhombohedral), R-3m): density 5.72 g/cm³.", "Measured on As (rhombohedral, R-3m): density 5780 kg/m³.", "Measured on As (trigonal, R-3m): density 5.7 g/cm³ (298 K).", "Measured on As (yellow): formation enthalpy 14.6 kJ/mol, or 0.151 eV/atom (relative to gray arsenic).", "Measured on As (yellow): formation enthalpy 14.6 kJ/mol (relative to grey arsenic).", "Measured on As (yellow): formation enthalpy 15 kJ/mol (298 K, relative to grey As).", "Measured on As (R-3m): volume 21.30 Å³/atom (4 K, diffraction).", "Measured on As (R-3m): volume 21.52 Å³/atom (299 K, diffraction)."], "structure": {"cell": {"a": 3.35}, "sites": [["As", "2a", 0, 0, 0]], "relaxed_in": "r²SCAN", "before_relaxation": {"source": "a calculated one from the Materials Cloud three-dimensional crystals database, as copied in the data set Massive Atomic Diversity", "space_group": "Im-3m", "cell": {"a": 3.313}, "sites": [["As", "2a", 0, 0, 0]]}}, "notes_on_the_results": {"notes": ["The formation energy is relative to black As (not its usual form).", "The crystal lies 623 meV per atom above another structure of this formula, one from the Materials Project in space group R-3m, whose strongest bonds, judged by their lengths, form layers. That structure has a formation energy of −0.003 eV per atom and 28.2 Å³ per atom, and is listed with 2 atoms in its primitive cell. On its own mesh of k-points, that structure's gap is 0.5 eV in r²SCAN (a full calculation, which looks between those k-points, may find it up to 1 eV narrower, or closed). The Materials Project or the COD lists a sample in that space group.", "No moments survive from a start with parallel spins."]}, "run_times": {"relaxation_and_ground_state": ["r²SCAN single point (1 atom, 8×8×8 k-mesh, spin-polarised): 5 s on 4 vCPUs (Intel Xeon Platinum 8124M).", "r²SCAN relaxation, 2 runs (1 atom): 7 s (17×17×17 k-mesh, 4 steps) and 10 s (23×23×23 k-mesh, 5 steps) on 4 vCPUs (Intel Xeon).", "r²SCAN single point with band energies (1 atom, 14×14×14 k-mesh, bands at 376 k-points): 10 s on 4 vCPUs (AMD EPYC 7R43).", "Together these used 2.1 vCPU-minutes."]}}